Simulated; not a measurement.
{"formula": "YCo2CP", "space_group": "Cmcm", "property": "a calculation that gave no result", "of": {"calculation": "magnetocrystalline anisotropy", "settings": {"functional": "r2SCAN", "self-consistent": false}}, "method": {"name": "magnetocrystalline anisotropy, for the crystal as relaxed in r²SCAN", "program": "dft"}, "notes": ["The remaining notes are on the crystal's structure and ground state.", "r²SCAN puts the magnetic metals Cr, Fe and Co too low in energy beside many of their compounds, so one that has been made can seem unstable, most of all where that element is among its competing phases."], "caution": "The crystal's structure or ground state is in some doubt; see the notes after the results.", "structure": {"cell": {"a": 3.659, "b": 10.411, "c": 6.585}, "sites": [["Y", "4c", 0, 0.4542, 0.25], ["Co", "8f", 0, 0.1664, 0.0552], ["C", "4a", 0, 0, 0], ["P", "4c", 0, 0.7301, 0.25]], "relaxed_in": "r²SCAN", "starting_structure": "a calculated one, made by putting other elements into a structure from the Materials Project or the Crystallography Open Database and relaxing it with the learned potential PET-OMat"}, "ground_state": {"method": "r²SCAN", "program": "dft", "energy_above_hull_meV_per_atom": 110, "magnetic_order": "antiferromagnetic"}, "notes_on_the_results": {"notes": ["The anisotropy is not settled, since the spins' response to spin–orbit coupling comes out unstable. An unstable response may be the method's fault, or the calculated collinear order may be no minimum.", "The remaining notes are on the crystal's structure and ground state.", "DFT often gives a metal weak moments that the real one lacks, so this one's may not be real."]}, "run_times": {"this_calculation": ["r²SCAN single point with force-theorem magnetic anisotropy, stopped by an error, 3 runs (20 atoms, 162 k-points, spin-polarised): 82 s to 3.5 min each on 16 vCPUs (AMD EPYC), summing to 6.4 min."]}}